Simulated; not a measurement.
{"subject": "A step of wet etching: the Si–O bond of Si(OSiH₃)₃–OH, attacked in water by H₃PO₄ with H₃O⁺, with 3 further water molecules", "context": "The cluster is a free molecule that stands for one site of SiO₂, with no lattice to hold it. The etchant is met in hot phosphoric acid. Clusters and etchants are crossed systematically, so this needn't be a workable etch, and one step's rate isn't a film's etch rate.", "cluster_smiles": "[SiH3]O[Si:1](O[SiH3])(O[SiH3])[OH:2]", "etchant_smiles": "[OH:3]P(O)(O)=O.[OH3+]", "numbered_atoms": "1 is the centre, 2 leaves it, and 3 or an atom like it attacks. Protons on N, O, S and halogens are free to move, so the names are of the starting forms.", "total_charge": 1, "method": {"search": "A learned potential (OrbMol-v2), with a correction for the solvent that we fitted to DFT, searched at random for the complexes, intermediates and saddles, with protons passing directly or by way of the other molecules. It kept only paths on which the named etchant breaks the named bond, though a water may bind the centre too, and which leave the cluster's other bonds whole. So an attack by another of the molecules, on another bond or on a capping group may be faster. Most of that search ran on a quicker network that we taught to copy the potential, which then refined the lowest. All structures are closed shells, so no path by way of radicals, or of the solid's own electrons and holes, was searched.", "structures_and_vibrations": "B3LYP-D4 in PySCF, in a C-PCM continuum of water with SMD's radii (but at least 2 Å for metals), then converged the lowest candidates, followed each saddle downhill to both its ends by relaxations in short steps, and gave the vibrations, by differences of its forces. Its basis is def2-SVP on H to F, and def2-TZVP on heavier atoms without the main groups' f functions, with diffuse functions on N, chalcogens and halogens. Every structure, vibration and energy here is from DFT or beyond. ", "energies": "Final energies are single points by PySCF, in the def2-TZVPD basis with density fitting, in SMD's continuum of water at 25 °C, with SMD18's radii for Br and I and at least 2 Å for each metal. Elements past Kr have def2's scalar-relativistic core potentials, and there is no other relativity, no spin–orbit coupling and no counterpoise correction. The second continuum is C-PCM, with 1.2 times the van der Waals radii (1.32 Å for H, and at least 2.4 Å for metals) and no surface tensions. The values in a vacuum are on the same structures. There most ions with two or more negative charges don't bind their last electrons, which only the basis holds in. CCSD(T) is a composite estimate of its basis limit in a vacuum, with ωB97M-V's solvation energy added: Hartree–Fock in quadruple zeta, MP2's correlation extrapolated from triple and quadruple zeta (both by PySCF), and Psi4's DLPNO-CCSD(T) less its local MP2 in triple zeta, with its normal cut-offs, but for a tight one on pairs and looser ones on triples. The bases are jun-cc-pV(n+d)Z for H, B to F and Al to Cl, cc-pwCVnZ for the d block, and aug-cc-pwCVnZ less its highest diffuse shell for the heavier p block, with core potentials from Cu on. The d block's outer cores and the heavier p block's d shells are correlated, and other cores are frozen. On 14 small reactions of ours, the local approximation was 0.014 eV (0.6% of their mean size) from canonical CCSD(T) on average, and at most 0.04 eV (3%), and bound every complex a little too weakly.", "charges_and_bond_orders": "Charges, Wiberg's bond orders (both in intrinsic atomic orbitals) and frontier levels are ωB97M-V's in SMD. Atoms are numbered by their lines in that point's own structure, and angles are in degrees.", "free_energies": "A free energy adds to each method's energy the zero-point and thermal terms of a rigid rotor and harmonic oscillator, with Grimme's free-rotor entropy for soft modes, at 1 mol/L. Each state is the lowest arrangement that was found for it, with no symmetry number or entropy of conformers, so values are for one bond. Changes of conformer and of hydrogen bonds, the moves of protons away from an intermediate's centre or within the reactants' and products' complexes, and a metal's uptake of water are all taken to be fast.", "barriers_and_rates": "The barrier is the largest rise in free energy along the path, from the separate reactants, their complex, or any intermediate that is reached before that rise's top. B3LYP-D4, with estimated thermal terms, judges which minima off the path are so reached. But where such a minimum seemed deep enough to raise the barrier, and its way in lay within about 30 kJ/mol of that top, ωB97M-V at 25 °C settles it for all methods. Every method's barrier is along the path that is lowest by ωB97M-V, which needn't be its own lowest. Rates are Eyring's, with no tunnelling or recrossing. The continuum is that of pure water at 25 °C at every temperature, which is a rough stand-in for a hot or concentrated bath, and its own entropy is counted in the energy. Bringing molecules together costs a gas's entropy here, so a barrier from the separate reactants probably grows too fast with temperature, by roughly 15 kJ/mol in 100 K, and these rates give no reliable activation energy."}, "known_errors": "These calculations missed their check against measurements, in every method. On 31 measured rates of molecules in water, ωB97M-V's barriers are 13 kJ/mol (17%) off on average, which is over a hundredfold in rate. It orders 49 of 53 clearly different pairs of molecules' rates rightly, but its differences are about as far off as the measured ones are large. Against 19 etch rates of Si, Ge and their compounds, each taken as one site's barrier, it's 27 kJ/mol (30%) off, and orders only 16 of 21 clear pairs rightly, so it doesn't predict selectivities. Its 22 activation energies are 30 kJ/mol (51%) too low on average. No molecule tested an oxidation, fluoride's attack on Si, or any bond of Si or Ge but Si–O, and nothing tested HfO₂, ZrO₂, a low-k film or any III–V compound but AlN. For Si–O bonds, ωB97M-V's barriers are 13 kJ/mol (19%) too high on average for four methylsiloxanes with H₃O⁺ and OH⁻, but 30 (30%) too low against six etch rates of silica. In our own tests, three new searches in place of the one, with an earlier and less thorough way of following them up, moved 102 barriers by 4 kJ/mol (6%) on average, 13 of them by over 10, and by at most 26. Converging and vibrating the structures again in a triple-zeta basis on every atom moved 21 smaller cases' barriers by 1.2 kJ/mol (1.4%) on average, and by at most 4. The forces leave out the grid's response. Adding it, on a finer grid, moved 34 structures' free energies by 0.3 kJ/mol on average (0.4% of a typical barrier), and by at most 3.", "separate_reactants": {"about": "The zero of every level is the cluster alone at 1 mol/L, and the etchant together with its waters at 1 mol/L, each in the continuum. That leaves out the coming together of H₃PO₄ and H₃O⁺ from a dilute bath, whose free energy is +10 kJ/mol by ωB97M-V at 1 mol/L, from three waters round each. The etchant's waters are arranged as in a further search, for forms with fewer hydrogen bonds, whose softer vibrations lower the free energy. ", "cluster": {"centre": "Si2", "centre's_charge": 1.96, "centre's_neighbours": [{"atoms": "Si2–O1", "group": "OH, which leaves", "length_ang": 1.63, "bond_order": 0.76, "charge": -0.91, "hydrogen_bonds_accepted": 0}, {"atoms": "Si2–O3", "group": "O(Si)", "length_ang": 1.622, "bond_order": 0.72, "charge": -1.02, "hydrogen_bonds_accepted": 0, "angle_from_the_leaving_atom": 111}, {"atoms": "Si2–O5", "group": "O(Si)", "length_ang": 1.616, "bond_order": 0.73, "charge": -1.02, "hydrogen_bonds_accepted": 0, "angle_from_the_leaving_atom": 106}, {"atoms": "Si2–O7", "group": "O(Si)", "length_ang": 1.622, "bond_order": 0.72, "charge": -1.02, "hydrogen_bonds_accepted": 0, "angle_from_the_leaving_atom": 111}], "highest_filled_eV": -11.045, "lowest_empty_eV": 0.694}, "etchant_with_its_waters": {"molecules": "H₄PO₄⁺ + 4 H₂O", "highest_filled_eV": -12.009, "imaginary_modes_counted_as_real_per_cm": ["22i"]}}, "mechanism": "associative: the centre takes a new group, and the bond breaks afterwards", "lowest_path_found": [{"point": "the reactants' complex", "molecules": "Si₄H₁₀O₄ + H₃PO₄ + H₃O⁺ + 3 H₂O", "free_energy_at_25_C_kJ_per_mol": {"ωB97M-V": 38.2, "PBE0-D3(BJ)": 29.7, "r²SCAN-D4": 31.6, "LC-ωPBE-D3(BJ)": 37.6, "ωB97M-V in C-PCM": 43.9}, "energy_without_thermal_terms_by_ωB97M-V_kJ_per_mol": -52.6, "centre": "Si3", "centre's_charge": 1.94, "centre's_neighbours": [{"atoms": "Si3–O8", "group": "OH, which leaves", "length_ang": 1.633, "bond_order": 0.74, "charge": -0.88, "hydrogen_bonds_accepted": 1}, {"atoms": "Si3–O2", "group": "O(Si)", "length_ang": 1.643, "bond_order": 0.7, "charge": -1.0, "hydrogen_bonds_accepted": 1, "angle_from_the_leaving_atom": 106}, {"atoms": "Si3–O4", "group": "O(Si)", "length_ang": 1.614, "bond_order": 0.74, "charge": -1.01, "hydrogen_bonds_accepted": 0, "angle_from_the_leaving_atom": 111}, {"atoms": "Si3–O6", "group": "O(Si)", "length_ang": 1.61, "bond_order": 0.75, "charge": -1.01, "hydrogen_bonds_accepted": 0, "angle_from_the_leaving_atom": 111}]}, {"point": "saddle 1", "what": "Between the two ends of its descents, Si3–O13 forms and H30 moves from O17 to O8.", "unstable_mode_per_cm": "404i", "that_mode_mostly_changes": ["O8–H30", "O17–H30"], "free_energy_at_25_C_kJ_per_mol": {"ωB97M-V": 73.3, "PBE0-D3(BJ)": 72.0, "r²SCAN-D4": 71.3, "LC-ωPBE-D3(BJ)": 70.8, "ωB97M-V in C-PCM": 87.8}, "energy_without_thermal_terms_by_ωB97M-V_kJ_per_mol": -21.0, "centre": "Si3", "centre's_charge": 1.89, "centre's_neighbours": [{"atoms": "Si3–O8", "group": "OH, which leaves", "length_ang": 1.761, "bond_order": 0.53, "charge": -0.78, "hydrogen_bonds_accepted": 1}, {"atoms": "Si3–O2", "group": "O(Si)", "length_ang": 1.631, "bond_order": 0.73, "charge": -1.01, "hydrogen_bonds_accepted": 0, "angle_from_the_leaving_atom": 95}, {"atoms": "Si3–O4", "group": "O(Si)", "length_ang": 1.626, "bond_order": 0.74, "charge": -1.0, "hydrogen_bonds_accepted": 0, "angle_from_the_leaving_atom": 91}, {"atoms": "Si3–O6", "group": "O(Si)", "length_ang": 1.655, "bond_order": 0.67, "charge": -1.0, "hydrogen_bonds_accepted": 1, "angle_from_the_leaving_atom": 96}, {"atoms": "Si3–O13", "group": "O(P)", "length_ang": 2.04, "bond_order": 0.32, "charge": -0.96, "hydrogen_bonds_accepted": 0, "angle_from_the_leaving_atom": 176}], "other_changing_bonds": [{"atoms": "O8–H30", "length_ang": 1.255, "bond_order": 0.37}, {"atoms": "O17–H30", "length_ang": 1.164, "bond_order": 0.46}]}, {"point": "intermediate 1", "what": "an adduct", "molecules": "Si₄H₁₃PO₈ + H₃O⁺ + 3 H₂O", "free_energy_at_25_C_kJ_per_mol": {"ωB97M-V": 68.9, "PBE0-D3(BJ)": 70.5, "r²SCAN-D4": 70.9, "LC-ωPBE-D3(BJ)": 69.6, "ωB97M-V in C-PCM": 82.0}, "energy_without_thermal_terms_by_ωB97M-V_kJ_per_mol": -39.0, "centre": "Si3", "centre's_charge": 1.88, "centre's_neighbours": [{"atoms": "Si3–O8", "group": "OH₂, which leaves", "length_ang": 1.982, "bond_order": 0.35, "charge": -0.69, "hydrogen_bonds_accepted": 0}, {"atoms": "Si3–O2", "group": "O(Si)", "length_ang": 1.634, "bond_order": 0.72, "charge": -1.01, "hydrogen_bonds_accepted": 0, "angle_from_the_leaving_atom": 85}, {"atoms": "Si3–O4", "group": "O(Si)", "length_ang": 1.622, "bond_order": 0.73, "charge": -1.0, "hydrogen_bonds_accepted": 0, "angle_from_the_leaving_atom": 84}, {"atoms": "Si3–O6", "group": "O(Si)", "length_ang": 1.652, "bond_order": 0.68, "charge": -1.0, "hydrogen_bonds_accepted": 1, "angle_from_the_leaving_atom": 88}, {"atoms": "Si3–O13", "group": "O(P)", "length_ang": 1.776, "bond_order": 0.51, "charge": -0.96, "hydrogen_bonds_accepted": 0, "angle_from_the_leaving_atom": 177}]}, {"point": "saddle 2", "what": "Between the two ends of its descents, Si3–O8 breaks.", "unstable_mode_per_cm": "106i", "that_mode_mostly_changes": ["Si3–O8"], "free_energy_at_25_C_kJ_per_mol": {"ωB97M-V": 65.0, "PBE0-D3(BJ)": 64.0, "r²SCAN-D4": 66.7, "LC-ωPBE-D3(BJ)": 63.9, "ωB97M-V in C-PCM": 79.8}, "energy_without_thermal_terms_by_ωB97M-V_kJ_per_mol": -26.6, "note": "By ωB97M-V, with the thermal terms, it lies under a neighbouring minimum, and so is no barrier from that side.", "centre": "Si3", "centre's_charge": 1.9, "centre's_neighbours": [{"atoms": "Si3–O8", "group": "OH₂, which leaves", "length_ang": 2.32, "bond_order": 0.2, "charge": -0.73, "hydrogen_bonds_accepted": 0}, {"atoms": "Si3–O2", "group": "O(Si)", "length_ang": 1.606, "bond_order": 0.76, "charge": -1.0, "hydrogen_bonds_accepted": 0, "angle_from_the_leaving_atom": 81}, {"atoms": "Si3–O4", "group": "O(Si)", "length_ang": 1.636, "bond_order": 0.71, "charge": -0.99, "hydrogen_bonds_accepted": 1, "angle_from_the_leaving_atom": 83}, {"atoms": "Si3–O6", "group": "O(Si)", "length_ang": 1.617, "bond_order": 0.74, "charge": -1.0, "hydrogen_bonds_accepted": 0, "angle_from_the_leaving_atom": 80}, {"atoms": "Si3–O13", "group": "O(P)", "length_ang": 1.721, "bond_order": 0.56, "charge": -0.96, "hydrogen_bonds_accepted": 0, "angle_from_the_leaving_atom": 177}], "other_imaginary_modes_counted_as_real_per_cm": ["25i"]}, {"point": "the products' complex", "molecules": "Si₄H₁₁PO₇ + H₃O⁺ + 4 H₂O", "free_energy_at_25_C_kJ_per_mol": {"ωB97M-V": 24.4, "PBE0-D3(BJ)": 15.2, "r²SCAN-D4": 20.4, "LC-ωPBE-D3(BJ)": 21.8, "ωB97M-V in C-PCM": 38.8}, "energy_without_thermal_terms_by_ωB97M-V_kJ_per_mol": -68.8, "centre": "Si3", "centre's_charge": 1.95, "centre's_neighbours": [{"atoms": "Si3–O8", "group": "OH₂, which leaves", "length_ang": 4.551, "bond_order": 0, "charge": -0.73, "hydrogen_bonds_accepted": 1}, {"atoms": "Si3–O2", "group": "O(Si)", "length_ang": 1.621, "bond_order": 0.73, "charge": -1.0, "hydrogen_bonds_accepted": 1}, {"atoms": "Si3–O4", "group": "O(Si)", "length_ang": 1.601, "bond_order": 0.77, "charge": -1.0, "hydrogen_bonds_accepted": 0}, {"atoms": "Si3–O6", "group": "O(Si)", "length_ang": 1.607, "bond_order": 0.76, "charge": -1.01, "hydrogen_bonds_accepted": 0}, {"atoms": "Si3–O13", "group": "O(P)", "length_ang": 1.647, "bond_order": 0.66, "charge": -0.97, "hydrogen_bonds_accepted": 0}]}], "barrier": {"at_25_C_kJ_per_mol": {"ωB97M-V": 73.3, "PBE0-D3(BJ)": 72.0, "r²SCAN-D4": 71.3, "LC-ωPBE-D3(BJ)": 70.8, "ωB97M-V in C-PCM": 87.8}, "range_over_the_methods_kJ_per_mol": 17.0, "that_range_as_percent_of_ωB97M-V's_barrier": 23, "by_ωB97M-V_it_runs": "from the separate reactants to saddle 1", "its_parts_by_ωB97M-V_kJ_per_mol": {"energy_in_a_vacuum": -30.4, "the_continuum": 9.4, "zero_point_energy": 17.8, "thermal_enthalpy": -10.2, "minus_T_times_entropy": 86.6}, "the_same_rise_by_the_structures'_B3LYP-D4_kJ_per_mol": 73.5}, "rates": [{"celsius": 25, "barrier_by_ωB97M-V_kJ_per_mol": 73.3, "log10_of_the_rate_per_second_with_1_mol_per_L_of_etchant_with_its_parts_together": {"ωB97M-V": 0.0, "PBE0-D3(BJ)": 0.2, "r²SCAN-D4": 0.3, "LC-ωPBE-D3(BJ)": 0.4, "ωB97M-V in C-PCM": -2.6}}, {"celsius": 80, "barrier_by_ωB97M-V_kJ_per_mol": 87.7, "log10_of_the_rate_per_second_with_1_mol_per_L_of_etchant_with_its_parts_together": {"ωB97M-V": -0.1, "PBE0-D3(BJ)": 0.1, "r²SCAN-D4": 0.2, "LC-ωPBE-D3(BJ)": 0.3, "ωB97M-V in C-PCM": -2.2}}, {"celsius": 160, "barrier_by_ωB97M-V_kJ_per_mol": 108.2, "log10_of_the_rate_per_second_with_1_mol_per_L_of_etchant_with_its_parts_together": {"ωB97M-V": -0.1, "PBE0-D3(BJ)": 0.1, "r²SCAN-D4": 0.1, "LC-ωPBE-D3(BJ)": 0.2, "ωB97M-V in C-PCM": -1.8}}], "net_reaction": {"about": "That bond's reaction with the neutral reagent, between separate molecules in the continuum with no explicit water, each at 1 mol/L but for water, which is pure. Against eight measured equilibria, ωB97M-V's net reactions are 28 kJ/mol (109%) too favourable for the four in which HF replaces a borate's OH, and 6 (47%) off on average for the rest.", "smiles": "O=P(O)(O)O + O[Si](O[SiH3])(O[SiH3])O[SiH3] >> O + O=P(O)(O)O[Si](O[SiH3])(O[SiH3])O[SiH3]", "free_energy_at_25_C_kJ_per_mol": {"ωB97M-V": 6.7, "PBE0-D3(BJ)": 6.6, "r²SCAN-D4": 9.1, "LC-ωPBE-D3(BJ)": 2.5, "CCSD(T)": 6.4, "ωB97M-V in C-PCM": 10.8}, "energy_without_thermal_terms_by_ωB97M-V_kJ_per_mol": -19.7}, "other_saddles_or_held_points": {"about": "These are the structures' own B3LYP-D4 energies, with no thermal terms, above the reactants' complex. None is on the paths above.", "list": [{"between": ["intermediate 1", "an adduct"], "is_a_saddle": true, "energy_kJ_per_mol": 45.7, "changing_bonds_ang": ["O–H 1.23", "O–H 1.18"]}, {"between": ["an adduct", "an adduct"], "is_a_saddle": true, "energy_kJ_per_mol": 46.3, "changing_bonds_ang": ["O–H 1.23", "O–H 1.19"]}, {"between": ["the reactants' complex", "an adduct"], "is_a_saddle": true, "energy_kJ_per_mol": 49.1, "changing_bonds_ang": ["Si–O 2.25"]}, {"between": ["the reactants' complex", "an adduct"], "is_a_saddle": true, "energy_kJ_per_mol": 61.1, "changing_bonds_ang": ["Si–O 2.26", "O–H 1.53", "O–H 1.05", "O–H 1.03", "O–H 1.47"]}]}, "starts_in_the_search": 9257, "series": ["Si–OH, with OH or OSiH₃ on the centre, in which what changes is the number of OSiH₃ groups on the centre", "Si(OSiH₃)₃–OH with each etchant"], "structures_ang": {"the separate cluster": ["O -2.136 1.673 -0.412", "Si -0.853 0.694 -0.181", "O -0.679 -0.334 -1.424", "Si -0.400 -1.881 -1.924", "O -1.164 -0.119 1.180", "Si -0.639 -0.753 2.608", "O 0.509 1.562 -0.025", "Si 2.131 1.660 -0.311", "H -2.162 2.243 -1.194", "H -0.120 -2.741 -0.749", "H 0.766 -1.879 -2.837", "H -1.598 -2.378 -2.639", "H -0.802 -2.225 2.562", "H 0.788 -0.408 2.813", "H -1.459 -0.191 3.706", "H 2.403 2.894 -1.083", "H 2.575 0.473 -1.080", "H 2.839 1.712 0.989"], "the reactants' complex": ["Si 2.931 -1.122 -2.905", "O 1.757 -0.782 -1.755", "Si 0.170 -1.179 -1.603", "O -0.292 -1.916 -2.963", "Si -0.900 -3.246 -3.734", "O -0.057 -2.159 -0.346", "Si 0.417 -2.844 1.078", "O -0.625 0.231 -1.390", "O 2.062 2.626 1.861", "P 1.536 1.574 0.950", "O 2.743 0.908 0.192", "O 0.802 0.375 1.630", "O 0.544 2.205 -0.093", "O -2.983 0.104 -0.162", "O 0.518 4.175 3.122", "O -1.766 3.416 2.500", "O -1.690 0.717 2.161", "H 3.024 -2.587 -3.085", "H 2.569 -0.467 -4.181", "H 4.193 -0.572 -2.369", "H -1.083 -4.345 -2.757", "H 0.061 -3.651 -4.784", "H -2.200 -2.885 -4.344", "H 0.215 -4.307 0.958", "H 1.848 -2.557 1.328", "H -0.421 -2.319 2.177", "H -1.540 0.192 -0.991", "H 1.175 3.542 2.625", "H 2.471 0.237 -0.484", "H -0.185 0.500 1.865", "H -3.416 -0.764 -0.214", "H 0.058 1.528 -0.654", "H -3.655 0.746 -0.448", "H 0.665 4.066 4.079", "H -0.474 3.850 2.895", "H -1.792 2.427 2.414", "H -2.439 3.647 3.160", "H -2.016 0.180 2.900", "H -2.225 0.456 1.370"], "saddle 1": ["Si -0.131 1.508 3.135", "O -0.733 1.668 1.604", "Si -0.643 0.918 0.158", "O -1.565 -0.349 -0.275", "Si -1.829 -1.947 0.028", "O 0.679 1.266 -0.774", "Si 1.778 2.503 -0.899", "O -1.751 2.025 -0.646", "O 2.082 -1.966 -0.256", "P 1.869 -1.107 1.019", "O 2.142 -2.029 2.231", "O 3.047 -0.058 0.959", "O 0.517 -0.462 1.116", "O 0.172 -2.757 3.660", "O -1.495 -0.852 -3.508", "O 1.094 -0.920 -2.420", "O -2.537 1.429 -2.854", "H -0.604 2.693 3.888", "H 1.351 1.493 3.128", "H -0.646 0.279 3.782", "H -3.091 -2.304 -0.661", "H -1.984 -2.185 1.483", "H -0.730 -2.784 -0.500", "H 2.280 2.870 0.444", "H 1.125 3.680 -1.520", "H 2.878 2.018 -1.760", "H -1.577 2.976 -0.570", "H 1.723 -1.601 -1.137", "H 1.324 -2.327 2.793", "H -2.168 1.729 -1.792", "H -0.552 -3.091 3.104", "H -0.199 -1.974 4.101", "H 0.989 -0.022 -2.034", "H -3.501 1.306 -2.826", "H -0.572 -0.943 -3.175", "H 3.068 0.587 1.690", "H 1.756 -0.828 -3.124", "H -1.436 -0.971 -4.468", "H -2.129 0.531 -3.122"], "intermediate 1": ["Si 2.897 2.522 1.464", "O 1.372 1.928 1.707", "Si 0.444 0.760 1.040", "O 0.300 -0.741 1.636", "Si 0.939 -2.196 2.045", "O -0.671 1.224 -0.088", "Si -0.850 2.459 -1.179", "O -0.871 1.219 2.449", "O 3.379 -0.663 -1.544", "P 1.810 -0.613 -1.338", "O 1.249 0.104 -2.620", "O 1.197 -1.957 -1.125", "O 1.700 0.353 -0.148", "O -1.036 -0.769 -3.669", "O -1.292 -2.308 -1.532", "O -2.741 -0.689 2.699", "O -2.654 -0.773 -0.074", "H 3.910 1.458 1.656", "H 3.098 3.584 2.477", "H 3.027 3.104 0.109", "H 0.835 -2.336 3.518", "H 0.154 -3.274 1.404", "H 2.365 -2.284 1.657", "H 0.473 3.014 -1.540", "H -1.535 1.912 -2.370", "H -1.682 3.521 -0.566", "H -1.277 2.100 2.398", "H 3.678 -1.218 -2.285", "H 0.402 -0.255 -3.020", "H -0.300 -2.213 -1.279", "H -0.986 -1.159 -4.558", "H -1.667 -0.033 -3.737", "H -1.608 0.555 2.567", "H -1.344 -1.816 -2.405", "H -1.858 -1.742 -0.860", "H -3.594 -0.434 3.087", "H -2.423 -1.427 3.245", "H -2.077 0.018 -0.113", "H -2.759 -0.935 0.891"], "saddle 2": ["Si 1.791 1.894 0.730", "O 0.638 0.886 0.138", "Si 0.088 -0.339 -0.745", "O -1.522 -0.313 -1.033", "Si -2.671 -1.480 -1.335", "O 1.014 -1.061 -1.857", "Si 1.765 -2.510 -2.126", "O 0.119 1.317 -2.370", "O -1.279 -0.892 2.437", "P -0.070 -1.627 1.972", "O 1.217 -1.103 2.666", "O -0.108 -3.164 2.348", "O 0.135 -1.596 0.430", "O -2.497 2.085 0.094", "O -0.906 3.718 -1.388", "O -1.863 1.570 2.420", "O 3.505 -1.741 1.705", "H 1.347 2.350 2.066", "H 3.083 1.177 0.834", "H 1.939 3.059 -0.173", "H -3.022 -2.175 -0.077", "H -2.129 -2.448 -2.315", "H -3.851 -0.780 -1.883", "H 2.824 -2.733 -1.114", "H 2.367 -2.440 -3.475", "H 0.776 -3.612 -2.065", "H -0.278 2.171 -2.081", "H -1.579 0.577 2.428", "H 2.121 -1.380 2.267", "H -0.876 -3.660 2.012", "H -0.365 1.065 -3.171", "H -1.944 2.777 -0.347", "H -2.268 1.260 -0.384", "H -0.220 4.269 -0.976", "H -1.370 4.308 -2.004", "H -1.099 2.099 2.709", "H -2.112 1.843 1.399", "H 3.422 -2.410 1.005", "H 3.880 -0.963 1.259"], "the products' complex": ["Si 0.729 -1.485 -3.643", "O 0.277 -1.468 -2.036", "Si -0.499 -0.477 -1.014", "O -0.880 -1.299 0.306", "Si -2.002 -1.781 1.420", "O -1.768 0.188 -1.740", "Si -2.729 1.528 -1.895", "O 1.003 -1.463 3.167", "O 1.898 2.648 0.190", "P 1.572 1.152 0.488", "O 0.830 1.033 1.861", "O 2.799 0.318 0.457", "O 0.518 0.755 -0.613", "O -1.331 2.355 1.936", "O -0.259 4.129 0.080", "O 2.638 -2.117 1.314", "O 1.415 -3.560 -0.419", "H 1.364 -0.191 -3.979", "H -0.471 -1.702 -4.480", "H 1.686 -2.601 -3.796", "H -2.067 -0.782 2.509", "H -3.322 -1.882 0.753", "H -1.590 -3.099 1.943", "H -1.878 2.707 -2.187", "H -3.468 1.742 -0.629", "H -3.666 1.276 -3.010", "H 0.882 -0.533 2.879", "H 1.098 3.266 0.124", "H 1.994 -1.960 2.101", "H 1.396 -1.414 4.053", "H -0.078 1.536 1.930", "H -1.134 3.042 1.259", "H -2.093 1.859 1.597", "H -0.158 5.055 0.353", "H -0.658 4.161 -0.806", "H 2.764 -1.191 0.914", "H 2.161 -2.703 0.616", "H 2.028 -4.097 -0.948", "H 0.995 -2.945 -1.053"]}, "run_times": ["search by a learned potential (OrbMol-v2) plus a model of solvation (39 atoms): 899 s on 32 vCPUs (AMD EPYC).", "convergence of saddles, with the descents to their ends, by B3LYP-D4 in C-PCM water, in PySCF, 6 runs (39 atoms): 1,144 to 3,912 s each on 16 vCPUs (AMD EPYC, Intel Xeon).", "relaxation of the lowest candidates by B3LYP-D4 in C-PCM water, in PySCF, 4 runs (39 atoms): 226 to 1,548 s each on 16 vCPUs (AMD EPYC, Intel Xeon).", "vibrations by B3LYP-D4 in C-PCM water, in PySCF, 12 runs (39 atoms): 1,057 to 1,955 s each on 32 vCPUs (AMD EPYC, Intel Xeon).", "def2-TZVPD single points in PySCF, in four functionals in SMD water, and in ωB97M-V also in C-PCM and a vacuum, 10 runs (39 atoms): 927 to 1,088 s each on 16 vCPUs (AMD EPYC, Intel Xeon).", "search by a learned potential (OrbMol-v2) plus a model of solvation, 4 runs (18 to 23 atoms): 213 to 1,065 s each on 16 vCPUs (AMD EPYC, Intel Xeon).", "relaxation of the lowest candidates by B3LYP-D4 in C-PCM water, in PySCF, 4 runs (18 to 23 atoms): 169 to 603 s each on 8 vCPUs (AMD EPYC).", "vibrations by B3LYP-D4 in C-PCM water, in PySCF, 4 runs (18 to 23 atoms): 315 to 815 s each on 16 vCPUs (AMD EPYC, Intel Xeon).", "def2-TZVPD single points in PySCF, in four functionals in SMD water, and in ωB97M-V also in C-PCM and a vacuum, 6 runs (3 to 23 atoms): 18 to 795 s each on 4 vCPUs (AMD EPYC, Intel Xeon).", "search by a learned potential (OrbMol-v2) plus a model of solvation, 2 runs (3 to 8 atoms): 10 to 161 s each on 4 vCPUs (AMD EPYC).", "relaxation of the lowest candidates by B3LYP-D4 in C-PCM water, in PySCF, 2 runs (3 to 8 atoms): 17 to 66 s each on 4 vCPUs (AMD EPYC).", "vibrations by B3LYP-D4 in C-PCM water, in PySCF, 2 runs (3 to 8 atoms): 7 to 79 s each on 4 vCPUs (AMD EPYC)."]}